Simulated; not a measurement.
{"film": "amorphous In–Ga–Zn oxide (In:Ga:Zn = 5:1:3)", "defect": "an oxygen vacancy", "method": "Plane-wave PAW DFT in VASP 6.6.1, with the potentials In_d, Ga_d_GW, Zn, O and H, at 450 eV, in a periodic amorphous cell of about 72 metal atoms, made self-consistent at the one k-point (¼, ¼, ¼). Each run begins with a rough one in PBEsol, which in a charged cell gives a BRMIX warning, as it starts from neutral atoms. Every run is a single point at a structure that r²SCAN relaxed in our DFT code, in a cell that a learned potential had quenched. A defect's structure is a minimum from a search about one site. It needn't be the lowest there, nor its charge the stable one. The cell has one defect for about 100 O, and a uniform background cancels any charge. Its O are matched to the perfect film's by the least movement, which also names any vacant site, and a distance from the defect is from the nearest of that site and its H. The O K edge is the absorption of X-rays by one O's 1s electron, in the dipole approximation, as the mean of three polarisations. The cell is made self-consistent, without spin, with a whole 1s electron or half of one taken from that O and from the cell, in the meta-GGA r²SCAN or LAK. With that density held, the empty levels are found at four special k-points. A line's energy is its level, plus the cost in total energy of the whole hole in the same functional, plus one constant for each method, which puts crystalline ZnO's highest peak at 537.6 eV, the median of seven published spectra, which span 1.1 eV. Lines are Gaussians, 1 eV wide at half height, and there are no vibrations or excitations of a second electron. Everything is for 528 to 548 eV. The edge is where the cross-section first reaches 0.25 Mb, the mean energy is weighted by it, and a peak is a maximum that stands out by 3% of the highest. An initial-state shift is the depth of r²SCAN's 1s level with no hole, less the mean in the perfect cell. For that, the levels of the half of the atoms that lie furthest from the defect are aligned with the perfect cell's. The O is the hydroxyl's, or at a vacancy the one within 4 Å whose level the vacancy changes most, up or down. It's compared with the O at the same site of the perfect film. A film's spectrum would be the mean over all its O. The initial-state shifts aren't corrected for the charged defect's periodic images or background. In, Ga and Zn count as bonded to O within 2.65, 2.35 and 2.5 Å, and to H within 2.45, 2.2 and 2.25, and H to O within 1.3.", "film's_making": "The film is modelled by 6 cubic, periodic and stoichiometric cells of 168 atoms, with no surface and no hydrogen of their own. A learned potential cooled each from a melt, at 10 K/ps from 1,900 to 700 K, at no pressure. 2 more of this film's cells were dropped for beginning to crystallise. r²SCAN relaxed the cells to zero pressure, though a cube keeps a shear stress of about 1 GPa, and aged them: it put a vacancy (neutral, and +2) or a proton at each O, or a hydride beside each metal atom, relaxed, undid that and relaxed again, and kept any form that was over 0.04 eV lower with no O–O or metal–metal bond. A wider search can still find lower ones. A sputtered or ALD film isn't made so, and its structure may differ.", "known_errors": "At three sites in r²SCAN with a whole hole, a 3×3×3 mesh in place of the four k-points changed the cross-section by 1% on average, and moved the edge and peaks by at most 0.1 eV, though a faint peak can come or go. No larger cell was tried, and no second code has repeated a spectrum.", "lab_check": "Six measured peaks of crystalline β-Ga₂O₃, In₂O₃ and Mg(OH)₂ were compared with our nearest ones. On the scale that we had fixed beforehand, from the highest peaks of ZnO and MgO, r²SCAN's with a whole hole were 1.0 eV off on average, or 30% of the peaks' spacing, which misses our bar of 15%. That matched different peaks of MgO, so after seeing the spectra we set the scale here on ZnO alone. On it the miss is 0.5 eV (15%) with a whole hole in either functional, which is no fresh test. Half a hole does as well on the oxides, but gives no separate first peak in the hydroxide. The heights weren't checked, and we found no measured spectrum of a film like these or of a defect.", "series": "O K edges: oxygen vacancies in amorphous In–Ga–Zn oxide (In:Ga:Zn = 5:1:3)", "cell": {"name": "cell 2, site 135, from a later search", "atoms_with_no_defect": "In40 Ga8 Zn24 O96", "side_Å": 12.97, "film's_density_g/cm³": 6.31}, "charge": "+2", "metals_about_the_vacant_site_in_the_perfect_film": "In3Zn", "atoms_within_4_Å_of_the_defect_or_described_below,_by_their_numbers_in_this_cell,_xyz_in_Å": "the vacant site: 0.00 0.00 0.00; O 142: 1.08 1.29 -0.54; O 154: -1.35 -0.55 1.17; Zn 69: 0.24 0.11 2.08; In 26: -0.58 2.40 0.12; In 5: 0.93 0.53 -2.41; In 32: -0.95 -2.49 0.79; O 102: 2.12 -0.09 1.95; O 120: -2.40 1.51 -0.66; O 119: 1.18 -2.59 0.63; O 91: -0.28 2.08 2.16; Zn 68: -2.96 0.47 0.91; O 132: 0.31 -1.41 -2.90; O 115: 2.86 -0.96 -1.40; In 35: 2.92 -1.48 0.65; O 138: -0.85 1.35 -3.05; In 11: 2.76 2.48 -0.30; O 163: -1.22 -3.53 -1.01; In 18: -2.70 0.59 -2.76; Zn 48: 1.98 -2.41 -2.36; O 110: -0.11 -0.54 3.93", "about_this_form": ["A wider search in r²SCAN has since found a lower form at this site and charge.", "The film doesn't go back once this defect is undone, so its changes include a lasting rearrangement."], "O": "atom 102", "is": "the most changed O within 4 Å", "neighbours_(and_how_many_O_each_metal_has)": "Zn at 1.90 Å (4 O), In at 2.07 Å (5 O), In at 2.11 Å (5 O)", "from_the_defect_Å": 2.89, "in_the_perfect_film": "Zn at 1.93 Å (4 O), In at 2.15 Å (6 O), In at 2.17 Å (5 O), In at 2.22 Å (5 O)", "moved_from_there_Å": 0.84, "initial-state_shift_in_r²SCAN_eV": -0.7, "of_which_the_change_from_the_perfect_film_eV": -0.66, "absorption_in_the_perfect_film": {"cross-section_in_Mb_at_every_0.5_eV_from_528_eV": {"r²SCAN, whole hole": "0.00 0.00 0.00 0.00 0.00 0.02 0.07 0.18 0.38 0.62 0.78 0.77 0.70 0.72 0.79 0.72 0.59 0.61 0.76 0.83 0.79 0.70 0.70 0.84 0.92 0.75 0.55 0.45 0.40 0.33 0.28 0.26 0.27 0.27 0.27 0.26 0.27 0.29 0.30 0.33 0.36", "r²SCAN, half a hole": "0.00 0.00 0.00 0.01 0.02 0.06 0.14 0.26 0.45 0.64 0.72 0.74 0.76 0.84 0.82 0.68 0.62 0.74 0.87 0.95 0.89 0.78 0.86 1.10 1.15 0.96 0.77 0.64 0.52 0.41 0.35 0.34 0.33 0.33 0.31 0.31 0.32 0.32 0.34 0.37 0.40", "LAK, whole hole": "0.00 0.00 0.00 0.00 0.01 0.02 0.08 0.21 0.40 0.60 0.74 0.74 0.70 0.74 0.79 0.70 0.57 0.59 0.72 0.77 0.74 0.67 0.66 0.80 0.88 0.71 0.53 0.45 0.40 0.33 0.28 0.26 0.27 0.27 0.27 0.26 0.27 0.29 0.30 0.33 0.35"}, "peaks_in_eV_(and_Mb)": {"r²SCAN, whole hole": "533.2 (0.80), 535.0 (0.80), 537.5 (0.83), 539.9 (0.92)", "r²SCAN, half a hole": "534.7 (0.86), 537.6 (0.95), 539.8 (1.17)", "LAK, whole hole": "533.2 (0.75), 535.0 (0.79), 537.5 (0.77), 539.9 (0.88)"}, "edge_eV": {"r²SCAN, whole hole": 531.69, "r²SCAN, half a hole": 531.46, "LAK, whole hole": 531.63}, "mean_energy_eV": {"r²SCAN, whole hole": 538.39, "r²SCAN, half a hole": 538.57, "LAK, whole hole": 538.39}}, "absorption_with_the_defect": {"cross-section_in_Mb_at_every_0.5_eV_from_528_eV": {"r²SCAN, whole hole": "0.00 0.00 0.00 0.01 0.04 0.11 0.23 0.39 0.56 0.61 0.58 0.58 0.66 0.78 0.85 0.77 0.64 0.58 0.60 0.61 0.59 0.60 0.61 0.58 0.58 0.60 0.58 0.53 0.47 0.42 0.43 0.46 0.47 0.47 0.43 0.37 0.34 0.32 0.32 0.32 0.32", "r²SCAN, half a hole": "0.00 0.00 0.01 0.04 0.09 0.18 0.30 0.45 0.56 0.60 0.57 0.58 0.70 0.87 0.94 0.86 0.74 0.69 0.70 0.71 0.68 0.71 0.75 0.73 0.72 0.72 0.70 0.63 0.54 0.51 0.54 0.58 0.59 0.56 0.51 0.45 0.40 0.37 0.35 0.35 0.37", "LAK, whole hole": "0.00 0.00 0.00 0.02 0.05 0.12 0.25 0.40 0.54 0.58 0.57 0.59 0.69 0.81 0.85 0.74 0.60 0.54 0.57 0.58 0.56 0.57 0.60 0.56 0.56 0.58 0.56 0.53 0.46 0.41 0.42 0.45 0.46 0.47 0.42 0.36 0.32 0.31 0.31 0.31 0.32"}, "peaks_in_eV_(and_Mb)": {"r²SCAN, whole hole": "532.4 (0.62), 535.0 (0.85), 537.3 (0.61), 538.9 (0.61), 540.4 (0.60), 544.3 (0.48)", "r²SCAN, half a hole": "532.5 (0.60), 535.0 (0.94), 539.0 (0.75), 543.9 (0.59)", "LAK, whole hole": "534.9 (0.85), 538.9 (0.60), 540.4 (0.58), 544.3 (0.47)"}, "edge_eV": {"r²SCAN, whole hole": 531.07, "r²SCAN, half a hole": 530.81, "LAK, whole hole": 531.0}, "mean_energy_eV": {"r²SCAN, whole hole": 538.58, "r²SCAN, half a hole": 538.7, "LAK, whole hole": 538.54}}, "change_from_the_perfect_film_eV": {"edge": {"r²SCAN, whole hole": -0.62, "r²SCAN, half a hole": -0.65, "LAK, whole hole": -0.62}, "mean energy": {"r²SCAN, whole hole": 0.19, "r²SCAN, half a hole": 0.13, "LAK, whole hole": 0.15}}, "run_times": ["r²SCAN ground state, with core levels and field gradients, in VASP, 2 runs (167 to 168 atoms): 569 to 593 s each on 16 vCPUs (AMD EPYC, Intel Xeon).", "r²SCAN single point with a core hole, and its absorption at that density, in VASP, 2 runs (167 to 168 atoms): 1,876 to 2,192 s each on 16 vCPUs (Intel Xeon).", "r²SCAN single point with half a core hole, and its absorption at that density, in VASP, 2 runs (167 to 168 atoms): 1,450 to 2,478 s each on 16 vCPUs (AMD EPYC, Intel Xeon).", "LAK single point with a core hole, and its absorption at that density, in VASP, 2 runs (167 to 168 atoms): 2,279 to 3,079 s each on 16 vCPUs (AMD EPYC).", "LAK ground state, with core levels and field gradients, in VASP, 2 runs (167 to 168 atoms): 717 to 1,091 s each on 16 vCPUs (AMD EPYC, Intel Xeon)."]}